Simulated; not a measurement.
{"formula": "VZn8", "space_group": "I4/mmm", "property": "relaxed structure and formation energy", "method": {"name": "r²SCAN", "program": "dft", "known_error": "On magnetic metals in our tests, it missed measured formation enthalpies by 0.08 eV per atom and volumes by 2% on average. Its competing phases and elements may have used any of our builds. Put on one zero, their energies agreed within 0.13 meV per atom in nine of ten, but about one magnetic run in fifty ended in another state."}, "notes": ["A learned potential took the relaxation's first steps, and DFT finished it. No distortion of lower symmetry was looked for, except any that an order of spins or orbitals brings, so the crystal may be unstable against one.", "The hull is built from a list of measured and predicted phases of these elements, in the same method. Most of those were relaxed by a learned potential and then loosely by DFT, which in a few left the potential's cell as it was.", "In our tests the cohesive energies of 22 transition metals missed by 0.4 eV per atom on average, and a compound carries its elements' errors in proportion.", "The states at the Fermi level are averaged over about 0.1 eV.", "A label such as Zn1 counts that element's sites, in the structure's order.", "The formation energy is relative to bcc V and hcp Zn.", "Our list of phases has no other structure of this formula, so none was compared.", "r²SCAN can give a metal moments that are too large, or that the real one lacks, and can choose the wrong order."], "values": {"formation_energy_eV_per_atom": 0.005, "energy_above_hull_meV_per_atom": 52, "cohesive_energy_eV_per_atom": 1.82, "band_gap_eV": 0.0, "states_at_fermi_level_per_eV_per_atom": 0.34, "unenhanced_sommerfeld_coefficient_mJ_per_K2_per_mol_of_atoms": 0.8, "density_g_per_cm3": 7.49, "volume_Å3_per_atom": 14.14, "magnetic_order": "antiferromagnetic", "kind_of_order_is_decided_in_this_method": true, "net_moment_μB_per_formula_unit": 0.0, "dimensions_of_bonding": 3, "is_polar": false, "nearest_neighbours_Å": {"Zn–Zn": 2.64, "V–Zn": 2.73}, "neighbours": {"V": "12 Zn (8 at 2.73 and 4 at 2.77 Å) [cuboctahedron]", "Zn1": "10 Zn at 2.64 to 2.80 Å and 2 V at 2.73 Å [cuboctahedron]", "Zn2": "11 Zn at 2.68 to 2.72 Å and 1 V at 2.77 Å [cuboctahedron]"}, "shortest_distances_of_other_pairs_Å": {"V–V": 3.76}, "lowest_mixture_of_other_formulas": [{"formula": "Zn", "share_of_atoms": 0.556}, {"formula": "VZn3", "space_group": "Pm-3m", "share_of_atoms": 0.444, "formation_energy_eV_per_atom": -0.106, "structure_is_from": "the Materials Project"}], "energy_above_that_mixture_meV_per_atom": 52}, "structure": {"cell": {"a": 8.232, "c": 3.756}, "sites": [["V", "2a", 0, 0, 0], ["Zn", "8h", 0.33, 0.33, 0], ["Zn", "8i", 0.3361, 0, 0]], "relaxed_in": "r²SCAN", "before_relaxation": {"source": "a calculated one from the Alexandria database", "space_group": "I4/mmm", "cell": {"a": 8.224, "c": 3.9}, "sites": [["V", "2a", 0, 0, 0], ["Zn", "8h", 0.3326, 0.3326, 0], ["Zn", "8i", 0.334, 0, 0]]}}, "run_times": {"relaxation_and_ground_state": ["The learned potential PET-OMat, first guess at the structure, which DFT may not use (9 atoms): 9 s on 4 vCPUs (AMD EPYC).", "r²SCAN single point, 6 runs: from 8 s (9 atoms, 320 k-points, light settings) to 32 s (9 atoms, 648 k-points, spin-polarised) on 4 vCPUs, summing to 1.8 min.", "r²SCAN single point, 3 runs (18 atoms, spin-polarised): from 8 s (180 k-points, light settings) to 12 s (350 k-points) on 16 vCPUs (AMD EPYC), summing to 31 s.", "r²SCAN relaxation, 4 runs (spin-polarised): from 16 s (18 atoms, 160 k-points, 6 steps) to 25 s (18 atoms, 144 k-points, 5 steps) on 16 vCPUs (AMD EPYC), summing to 80 s.", "r²SCAN single point with band energies (18 atoms, 350 k-points, bands at 109 k-points, spin-polarised): 28 s on 16 vCPUs (AMD EPYC).", "Together these used 45 vCPU-minutes."]}}